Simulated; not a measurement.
{"formula": "Zn4O(AsO4)2", "space_group": "P2_1/c", "property": "point defect", "of": {"defect": "O vacancy", "site": ["O", "4e", 0.4947, 0.1742, 0.0087]}, "method": {"name": "HSE06 supercell at one k-point, with the atoms held where r²SCAN left them after a search in PBEsol, and corrected for its size", "program": "VASP 6.6.1, with our DFT code for the band gap and the permittivities, and pydefect 0.10.1 for the correction", "known_error": "Seven anion vacancies' levels were 0.5 eV from measured ones on average."}, "notes": ["Only the nearest neighbours are listed, so longer bonds may be left out.", "The remaining notes are on the crystal's structure and ground state.", "The gap of an oxide of Zn, Cd, In or tetravalent Sn in r²SCAN is often half the real one."], "caution": "Some of these results are doubtful; see the notes after them.", "structure": {"cell": {"a": 9.798, "b": 8.184, "c": 10.41, "beta": 120.9}, "sites": [["Zn", "4e", 0.0162, 0.1927, 0.0059], ["Zn", "4e", 0.295, 0.7428, 0.9578], ["Zn", "4e", 0.3457, 0.1816, 0.5226], ["Zn", "4e", 0.3986, 0.0207, 0.8453], ["As", "4e", 0.0013, 0.5166, 0.2146], ["As", "4e", 0.3431, 0.5048, 0.7348], ["O", "4e", 0.022, 0.0001, 0.1363], ["O", "4e", 0.055, 0.6572, 0.8867], ["O", "4e", 0.1053, 0.1709, 0.4043], ["O", "4e", 0.1931, 0.5725, 0.2838], ["O", "4e", 0.2604, 0.6631, 0.6154], ["O", "4e", 0.278, 0.1799, 0.1547], ["O", "4e", 0.3246, 0.5244, 0.8869], ["O", "4e", 0.4545, 0.0147, 0.6927], ["O", "4e", 0.4947, 0.1742, 0.0087]], "relaxed_in": "r²SCAN", "starting_structure": "a measured one from the Crystallography Open Database"}, "values": {"host_band_gap_eV": 3.8, "stable_charges": [2, 0], "further_charges_may_be_stable": true, "transition_levels": [{"charges": "+2/0", "above_valence_band_eV": 2.75, "below_conduction_band_eV": 1.05}]}, "ground_state": {"method": "r²SCAN", "program": "our DFT code", "energy_above_hull_meV_per_atom": 0, "magnetic_order": "none"}, "notes_on_the_results": {"notes": ["Charges from +2 to 0 were calculated, in a supercell of 120 atoms whose images lie 10.4 Å apart. There, at one mean-value k-point, away from Γ, VASP relaxed nine defect structures with PBEsol, and then, with r²SCAN, the best at each charge that the defect held. A relaxation stops, often at its first step in the second functional, once it is predicted to gain under 4 meV more in the first or 8 meV in the second, and that gain is counted. One that runs out of steps may have up to 50 meV left. The size correction (after Kumagai and Oba) uses a static permittivity of 8.8 to 14.5 by axis. Of three sites it is on the one that is lowest at a charge of +2, by 0.86 and 0.99 eV in PBEsol. Its other charges were started only there, and on another site its levels may differ. Of the nine sites that O has, only three were calculated.", "VASP then ran HSE06 on three of the defect's structures and on the perfect cell, with the atoms held. Those are the states that were stable in r²SCAN or might become so, and the hybrid hasn't tested any other charge. The valence-band top is the perfect cell's highest level, moved by r²SCAN's step from its k-point to the true top, and the gap of 3.8 eV is HSE06's by our DFT code.", "As the Fermi level rises through the gap, the defect's charge goes from +2 to 0. (+2/0) lies 2.75 eV above the valence-band top and 1.05 eV below the conduction-band bottom. It takes more than one electron at once (negative U), and there the charge +1 lies 0.47 eV higher. No negative state was found to be stable in the gap.", "Counting from the valence-band top, the study from r²SCAN's energies, in the same gap, has (+2/0) at 2.66 eV.", "At a charge of +2, one Zn atom nearby moves 1.3 Å away from the site, and then has 4 O at 1.88 to 2.05 Å, while one other Zn atom moves 0.8 Å away from the site. At a charge of 0, its 4 nearest Zn (at first 1.93 to 2.08 Å away) move by up to 0.8 Å outwards and 0.5 Å inwards.", "No run was made at a negative charge, since the search stops where PBEsol shows no level of the defect's own for more electrons, so such a state isn't ruled out.", "HSE06 often makes so wide a gap too narrow, by a few tenths of an eV or, in the widest, by over 2 eV, so levels may lie further from one edge or both than is given, and one just inside the true gap may be missed.", "Another form of this crystal is 1 meV per atom lower, so this one may be unstable to a distortion that this supercell can't hold."]}, "run_times": {"this_property": ["Our DFT code, r²SCAN single point (60 atoms, 16 k-points): 12 s on 16 vCPUs (AMD EPYC).", "Our DFT code, HSE06 single point with band energies (60 atoms, 20 k-points, bands at 1 k-point): 49 min on 32 vCPUs (AMD EPYC).", "Our DFT code, r²SCAN single point with band energies (60 atoms, 36 k-points, bands at 4 k-points): 19 s on 16 vCPUs (AMD EPYC).", "Our DFT code, r²SCAN DFPT Γ-point phonons, permittivity and Born charges with their ground state (60 atoms, 24 k-points, further k-points of its own for the field's response): 12 min on 16 vCPUs (AMD EPYC).", "pydefect, finite-size charge corrections, 10 runs: 2 to 3 s each on 4 vCPUs, summing to 23 s.", "Its runs, timed or not, include those on the perfect crystal, and the semilocal search for the defect's structures."]}}